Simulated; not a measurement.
{"formula": "IrNb3S6", "space_group": "P6_322", "property": "relaxed structure and formation energy", "method": {"name": "r²SCAN", "program": "dft", "known_error": "On compounds other than oxides and halides in our tests, it missed measured formation enthalpies by 0.06 eV per atom and volumes by 1.6% on average. Its competing phases and elements may have used any of our builds. Put on one zero, their energies agreed within 0.13 meV per atom in nine of ten, but about one magnetic run in fifty ended in another state."}, "notes": ["A learned potential took the relaxation's first steps, and DFT finished it. No distortion of lower symmetry was looked for, except any that an order of spins or orbitals brings, so the crystal may be unstable against one.", "The values with spin–orbit coupling rest on a further run, with no atom moved. All the others leave it out.", "The hull is built from a list of measured and predicted phases of these elements, in the same method. Most of those were relaxed by a learned potential and then loosely by DFT, which in a few left the potential's cell as it was.", "In our tests the cohesive energies of 22 transition metals missed by 0.4 eV per atom on average, and a compound carries its elements' errors in proportion.", "The states at the Fermi level are averaged over about 0.1 eV.", "A label such as Nb1 counts that element's sites, in the structure's order.", "The formation energy is relative to fcc Ir, bcc Nb and orthorhombic S₈.", "Our list of phases has no other structure of this formula, so none was compared."], "values": {"formation_energy_eV_per_atom": -1.124, "energy_above_hull_meV_per_atom": 29, "cohesive_energy_eV_per_atom": 5.54, "band_gap_eV": 0.0, "states_at_fermi_level_per_eV_per_atom": 0.24, "unenhanced_sommerfeld_coefficient_mJ_per_K2_per_mol_of_atoms": 0.57, "density_g_per_cm3": 6.35, "volume_Å3_per_atom": 17.33, "magnetic_order": "none", "formation_energy_with_spin_orbit_eV_per_atom": -1.124, "band_gap_with_spin_orbit_eV": 0.0, "states_at_fermi_level_with_spin_orbit_per_eV_per_atom": 0.24, "dimensions_of_bonding": 3, "is_polar": false, "nearest_neighbours_Å": {"Ir–S": 2.4, "Nb–S": 2.46}, "neighbours": {"Ir": "6 S at 2.40 Å and 2 Nb at 3.03 Å [IrS₆ octahedron]", "Nb1": "6 S at 2.48 Å and 6 Nb at 3.34 Å [NbS₆ trigonal prism]", "Nb2": "6 S (3 at 2.46 and 3 at 2.52 Å), 1 Ir at 3.03 Å and 6 Nb at 3.34 Å [NbS₆ trigonal prism]", "S": "1 Ir at 2.40 Å and 3 Nb (1 at 2.46, 1 at 2.48 and 1 at 2.52 Å)"}, "lowest_mixture_of_other_formulas": [{"formula": "IrNb4S8", "space_group": "P6_3/mmc", "share_of_atoms": 0.929, "formation_energy_eV_per_atom": -1.179, "structure_is_by_analogy": true}, {"formula": "NbIrS4", "space_group": "Pmn2_1", "share_of_atoms": 0.043, "formation_energy_eV_per_atom": -0.907, "structure_is_by_analogy": true}, {"formula": "NbIr3", "space_group": "P6_3/mmc", "share_of_atoms": 0.029, "formation_energy_eV_per_atom": -0.687, "structure_is_by_analogy": true}], "energy_above_that_mixture_meV_per_atom": 29}, "structure": {"cell": {"a": 5.789, "c": 11.943}, "sites": [["Ir", "2c", "1/3", "2/3", 0.25], ["Nb", "2a", 0, 0, 0], ["Nb", "4f", "1/3", "2/3", 0.5033], ["S", "12i", 0.001, 0.3323, 0.8683]], "relaxed_in": "r²SCAN", "before_relaxation": {"source": "a calculated one from the Open Quantum Materials Database", "space_group": "P6_322", "cell": {"a": 5.793, "c": 11.984}, "sites": [["Ir", "2c", "1/3", "2/3", 0.25], ["Nb", "2a", 0, 0, 0], ["Nb", "4f", "1/3", "2/3", 0.5025], ["S", "12i", 0.0035, 0.3325, 0.8676]]}}, "notes_on_the_results": {"notes": ["Through its 6 S, Ir shares faces with 2 Nb, and corners with 12 Nb. Through its 6 S, Nb1 shares edges with 6 Nb, and corners with 6 Ir. Through its 6 S, Nb2 shares a face with 1 Ir, edges with 6 Nb, and corners with 3 Ir.", "The NbIr₃ in the mixture lies 9 meV per atom below a measured form, which is in space group Pm-3m (COD 1538111).", "The relaxed crystal is itself among the listed phases, one built by analogy with a form of CoNb₃S₆.", "No lower state came from starting with parallel or opposed spins.", "It has no gap, as the valence and conduction bands overlap, by at least 0.23 eV.", "With spin–orbit coupling it has no gap, as the valence and conduction bands overlap by at least 0.21 eV. Without it there is none, as they overlap by at least 0.23 eV. The two overlaps come from different k-points, so a change in them needn't all be the coupling's."]}, "run_times": {"relaxation_and_ground_state": ["The learned potential PET-MAD, first guess at the structure, which DFT may not use (20 atoms): 11 s on 4 vCPUs (AMD EPYC).", "r²SCAN single point, 6 runs (20 atoms): from 12 s (108 k-points, light settings) to 26 s (108 k-points, spin-polarised, light settings) on 4 vCPUs (AMD EPYC), summing to 2.0 min.", "r²SCAN single point, 5 runs: from 10 s (20 atoms, 405 k-points) to 37 s (40 atoms, 54 k-points, spin-polarised, light settings) on 16 vCPUs (AMD EPYC), summing to 1.9 min.", "r²SCAN relaxation, 2 runs (20 atoms): 8 s (75 k-points, 5 steps) and 12 s (196 k-points, 3 steps) on 16 vCPUs (AMD EPYC).", "r²SCAN single point with band energies, 3 runs (20 atoms, 196 k-points): from 14 s (bands at 48 k-points) to 40 s (bands at 198 k-points) on 16 vCPUs (AMD EPYC), summing to 75 s.", "r²SCAN single point with band energies (20 atoms, 196 k-points, bands at 6 k-points): 28 s on 4 vCPUs (AMD EPYC).", "r²SCAN single point with density of states (20 atoms, 75 k-points, 600-point k-mesh for the density of states): 14 s on 16 vCPUs (AMD EPYC).", "r²SCAN+SOC single point with density of states (20 atoms, 75 k-points, 600-point k-mesh for the density of states): 43 s on 16 vCPUs (AMD EPYC).", "r²SCAN+SOC single point with band energies (20 atoms, 75 k-points, bands at 12 k-points): 24 s on 16 vCPUs (AMD EPYC).", "Together these used 88 vCPU-minutes."]}}